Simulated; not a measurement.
{"formula": "La2MnPt4Si3", "space_group": "P-4m2", "property": "altermagnetism and spin splitting", "method": {"name": "r²SCAN", "program": "dft", "known_error": "Its classing of a given order agreed with a second analysis for all 137 antiferromagnets in our tests, so it is as sure as the calculated order and structure."}, "notes": ["In the calculated order, spins are opposed in all of the Mn–Mn pairs at 4.31 Å and in none at 6.10 Å. The real crystal's pattern can be another.", "The values leave out spin–orbit coupling.", "The remaining notes are on the crystal's structure and ground state.", "r²SCAN can give a metal moments that are too large, or that the real one lacks, and can choose the wrong order."], "structure": {"cell": {"a": 4.313, "c": 10.015}, "sites": [["La", "2g", 0, 0.5, 0.2499], ["Mn", "1a", 0, 0, 0], ["Pt", "1c", 0.5, 0.5, 0.5], ["Pt", "1d", 0, 0, 0.5], ["Pt", "2g", 0, 0.5, 0.8683], ["Si", "1b", 0.5, 0.5, 0], ["Si", "2g", 0, 0.5, 0.6257]], "relaxed_in": "r²SCAN", "starting_structure": "a calculated one from the Alexandria database"}, "values": {"is_altermagnet": false, "largest_spin_moment_within_a_sphere_μB": 3.85}, "ground_state": {"method": "r²SCAN", "program": "dft", "energy_above_hull_meV_per_atom": 9, "magnetic_order": "antiferromagnetic"}, "notes_on_the_results": {"notes": ["It isn't an altermagnet, since a translation takes one spin's atoms to the other's, which makes the two spins' bands the same at every k-point. None of the orders that were searched is one."]}}